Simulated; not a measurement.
{"formula": "Bi6MgO8(SO4)2", "space_group": "C2", "property": "electric field gradients and quadrupole couplings", "method": {"name": "r²SCAN", "program": "dft", "known_error": "In our tests on 74 crystals, 83 quadrupole couplings of various elements lay typically 10% from the measured ones, and within 25% four times in five, though small ones can be far off."}, "notes": ["The gradients are for atoms at rest. Vzz is the tensor's principal value of largest size. A coupling is the size of eQVzz/h, for the isotope's tabulated quadrupole moment Q (Stone, IAEA, INDC(NDS)-0833, 2021, and for Bi arXiv:2503.19488). A site's number counts its element's sites in the structure's order. The gradients are calculated with harder PAW data than usual, which can change the gradients at elements other than Bi by about a tenth.", "Spin–orbit coupling is left out, which can move the gradients at and beside Bi. In our tests it moved some heavy elements' by next to nothing, and Bi's in Bi₂Se₃ by over half.", "The remaining notes are on the crystal's structure and ground state.", "With spin–orbit coupling a gap in r²SCAN is usually too narrow, so it needn't be nearer the real one than the gap without."], "structure": {"cell": {"a": 15.557, "b": 5.543, "c": 11.347, "beta": 131.85}, "sites": [["Bi", "4c", 0.0221, 0, 0.6947], ["Bi", "4c", 0.1535, 0.5054, 0.6457], ["Bi", "4c", 0.1608, 0.5787, 0.9906], ["Mg", "2a", 0, 0.9898, 0], ["S", "4c", 0.142, 0.4674, 0.2733], ["O", "2b", 0, 0.2774, 0.5], ["O", "2b", 0, 0.7558, 0.5], ["O", "4c", 0.0696, 0.4965, 0.3145], ["O", "4c", 0.093, 0.9313, 0.9436], ["O", "4c", 0.1061, 0.2437, 0.1776], ["O", "4c", 0.1192, 0.6775, 0.1723], ["O", "4c", 0.1622, 0.7286, 0.8111], ["O", "4c", 0.1729, 0.2339, 0.8141], ["O", "4c", 0.2348, 0.9551, 0.5871]], "relaxed_in": "r²SCAN", "starting_structure": "a guess, made by putting other elements into another crystal's structure, and relaxing or resizing it with learned potentials"}, "values": {"sites": {"Bi1": {"Vzz_1e21_V_per_m2": -40.3, "asymmetry": 0.34, "Vzz_axis": "at 46° to its shortest bond (to O)", "isotope": "209Bi", "quadrupole_coupling_size_MHz": 411, "highest_NQR_line_MHz": 67.9}, "Bi2": {"Vzz_1e21_V_per_m2": -41.0, "asymmetry": 0.59, "Vzz_axis": "at 59° to its shortest bond (to O)", "isotope": "209Bi", "quadrupole_coupling_size_MHz": 419, "highest_NQR_line_MHz": 67.8}, "Bi3": {"Vzz_1e21_V_per_m2": -64.9, "asymmetry": 0.35, "Vzz_axis": "at 30° to its shortest bond (to O)", "isotope": "209Bi", "quadrupole_coupling_size_MHz": 663, "highest_NQR_line_MHz": 109}, "Mg": {"Vzz_1e21_V_per_m2": -4.4, "asymmetry": 0.1, "isotope": "25Mg", "quadrupole_coupling_size_MHz": 21.2, "highest_NQR_line_MHz": 6.33}, "S": {"Vzz_1e21_V_per_m2": -2.34, "asymmetry": 0.51, "isotope": "33S", "quadrupole_coupling_size_MHz": 3.92, "highest_NQR_line_MHz": 2.04}, "O1": {"Vzz_1e21_V_per_m2": 4.05, "asymmetry": 0.7, "isotope": "17O", "quadrupole_coupling_size_MHz": 2.51, "highest_NQR_line_MHz": 0.698}, "O2": {"Vzz_1e21_V_per_m2": 2.4, "asymmetry": 0.69, "isotope": "17O", "quadrupole_coupling_size_MHz": 1.49, "highest_NQR_line_MHz": 0.414}, "O3": {"Vzz_1e21_V_per_m2": 13.1, "asymmetry": 0.04, "isotope": "17O", "quadrupole_coupling_size_MHz": 8.09, "highest_NQR_line_MHz": 2.43}, "O4": {"Vzz_1e21_V_per_m2": 5.69, "asymmetry": 0.78, "isotope": "17O", "quadrupole_coupling_size_MHz": 3.52, "highest_NQR_line_MHz": 0.965}, "O5": {"Vzz_1e21_V_per_m2": 13.8, "asymmetry": 0.03, "isotope": "17O", "quadrupole_coupling_size_MHz": 8.52, "highest_NQR_line_MHz": 2.56}, "O6": {"Vzz_1e21_V_per_m2": 13.4, "asymmetry": 0.15, "isotope": "17O", "quadrupole_coupling_size_MHz": 8.32, "highest_NQR_line_MHz": 2.49}, "O7": {"Vzz_1e21_V_per_m2": -5.29, "asymmetry": 0.37, "isotope": "17O", "quadrupole_coupling_size_MHz": 3.28, "highest_NQR_line_MHz": 0.958}, "O8": {"Vzz_1e21_V_per_m2": -6.33, "asymmetry": 0.41, "isotope": "17O", "quadrupole_coupling_size_MHz": 3.92, "highest_NQR_line_MHz": 1.14}, "O9": {"Vzz_1e21_V_per_m2": 13.0, "asymmetry": 0.05, "isotope": "17O", "quadrupole_coupling_size_MHz": 8.04, "highest_NQR_line_MHz": 2.41}}}, "ground_state": {"method": "r²SCAN", "program": "dft", "energy_above_hull_meV_per_atom": 0, "magnetic_order": "none"}, "notes_on_the_results": {"notes": ["By Löwdin's projections, Bi1's p orbital along the axis of Vzz holds 0.61 electrons, and the two across it 0.51 each on average; Bi2's p orbital along the axis of Vzz holds 0.66 electrons, and the two across it 0.50 each on average; Bi3's p orbital along the axis of Vzz holds 0.67 electrons, and the two across it 0.50 each on average. These counts move charge from anions to cations, so they compare only between sites with like neighbours, and to about 0.03 electron. In our tests an imbalance of under 0.2 electron followed the gradient poorly.", "The remaining notes are on the crystal's structure and ground state.", "Without spin–orbit coupling, a wide gap in r²SCAN of an oxide of Bi is typically within about 10% of the measured edge of absorption."]}, "run_times": {"this_property": ["r²SCAN single point with electric field gradients (25 atoms, 120 k-points, 800 eV cutoff): 34 s on 16 vCPUs (AMD EPYC).", "r²SCAN single point (25 atoms, 120 k-points): 24 s on 16 vCPUs (AMD EPYC).", "Together these used 15 vCPU-minutes."]}}